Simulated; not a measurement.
{"formula": "CH5ClNO3PZn", "space_group": "P2_1/c", "property": "Bader charges", "method": {"name": "r²SCAN+rVV10, with Bader's analysis of the density", "program": "our DFT code", "known_error": "In our tests on over 100 crystals, our DFT code's and VASP's mean charges of an element differed by 0.01 e in the median, and by about 0.3 e at most, in perchlorates, where our DFT code's match a calculation with all the electrons."}, "notes": ["Sites are numbered by element in the order of the structure's list, and are given only where an element's atoms differ by 0.05 e or more.", "A Bader charge is not an oxidation state: in a salt it's usually smaller, and in an alloy it also counts how the atoms share the space.", "Our own script averages the atoms' charges, and gives any maximum of the density on a bond between two like atoms of a non-metal or metalloid to those atoms.", "The remaining notes are on the crystal's structure and ground state.", "The gap in r²SCAN+rVV10 is typically 20 to 30% too narrow, by our tests."], "values": {"mean_charges_e": {"N": -1.13, "H": 0.34, "Zn": 1.35, "C": -0.35, "P": 3.7, "O": -1.52, "Cl": -0.69}, "charges_of_unlike_sites_e": {"H1": 0.1, "H2": 0.48, "H3": 0.1, "H4": 0.48, "H5": 0.52}, "mean_basin_volumes_Å3": {"N": 12.3, "H": 4.0, "Zn": 11.5, "C": 9.8, "P": 3.3, "O": 16.9, "Cl": 32.5}}, "structure": {"cell": {"a": 4.686, "b": 15.547, "c": 8.074, "beta": 107.23}, "sites": [["N", "4e", 0.2089, 0.1039, 0.1727], ["H", "4e", 0.0816, 0.527, 0.2366], ["H", "4e", 0.0421, 0.1326, 0.0767], ["H", "4e", 0.2762, 0.0408, 0.4115], ["H", "4e", 0.2856, 0.0518, 0.1195], ["H", "4e", 0.3854, 0.1471, 0.2116], ["Zn", "4e", 0.4166, 0.6807, 0.8296], ["C", "4e", 0.0955, 0.0738, 0.3163], ["P", "4e", 0.0487, 0.6629, 0.0864], ["O", "4e", 0.2078, 0.6202, 0.9689], ["O", "4e", 0.2097, 0.2212, 0.5068], ["O", "4e", 0.2688, 0.7077, 0.241], ["Cl", "4e", 0.4469, 0.5869, 0.625]], "relaxed_in": "r²SCAN+rVV10", "starting_structure": "a measured one from the Crystallography Open Database"}, "ground_state": {"method": "r²SCAN+rVV10", "program": "our DFT code", "energy_above_hull_meV_per_atom": 61, "magnetic_order": "none"}, "run_times": {"this_property": ["Our DFT code, r²SCAN+rVV10 single point with Bader charges (52 atoms, 72 k-points): 27 s on 16 vCPUs (AMD EPYC)."]}}